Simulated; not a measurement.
{"material": "amorphous SiO₂/largely crystalline HfO₂ with an oxide layer of 50% Al and 50% Bi", "family": "dipole layers between amorphous silica and largely crystalline hafnia", "design": {"dopant": "Bi", "codopant": "Al", "share": 50}, "added_cations_1e14_per_cm2": {"Al": 3.63, "Bi": 3.63}, "method": "Learned potentials made this structure. NEP89 quenched the two films, and PET-MAD relaxed them, and then, with every mass set to 25 u, melted the middle of the stack at 5000 K, held it at 3200 K for 4.5 ps, cooled it to 1400 K in 9 ps and then to 100 K, and relaxed it. r²SCAN at 500 eV (PAW, Γ point, dipole correction) then relaxed it for up to 12 steps, towards 0.12 eV/Å. Atoms tagged 0 stayed where the potentials put them, and those tagged 2 moved as one body. The undoped stacks' and crystalline oxides' values were calculated beforehand in the DFT code, with the same PAW files. A threshold shift is the vacuum step of a blank, which is the same stack with a layer of HfO₂, less this stack's.", "check_against_measurements": "This method missed its check: for six elements, differences between mean shifts were 0.32 V off, where 0.25 was allowed and predicting no change gives 0.44. That supports a large change's direction, and not its size. The other quantities are unchecked. Measured with Al alone, in other stacks: +40 mV for each 10¹⁴/cm² (Suarez-Segovia et al., IEEE Electron Device Letters), and +0.12 V for 0.56 nm of its oxide (Zheng et al., IEEE Transactions on Electron Devices, 2022). No measured shift was compared for Bi.", "limits": "There is no silicon channel, gate metal or fixed charge, and the layer was put at the interface by hand. The potentials have no explicit long-range electrostatics. PET-MAD's energies favour large dipoles more than r²SCAN's do, so it probably exaggerates differences between layers. The slab's free faces can set its gap. The melt's height is fixed by an assumed volume for each oxide, which the added thickness mostly repeats.", "note": "This is one small glass. Its step scatters from glass to glass by 0.6 to 1.2 V, depending on the layer, so only the mean of many is a prediction. A state's shares are as the DFT code divides it among the atoms, and another division would give other shares.", "zero_of_the_shifts": "The blank only adds HfO₂ to HfO₂, which should shift nothing, yet its vacuum step lies 0.26 ± 0.05 V from that of the stack with no layer, for an unknown cause. So the zero of these shifts is unsure by about that much, and those from the blank were mostly more negative than the measured ones.", "threshold_shift_of_all_cells_V": {"mean": -0.333, "standard_error": 0.073, "cells": 126, "mean_from_the_stack_with_no_layer": -0.07}, "r2SCAN": {"vacuum_step_hafnia_less_silica_eV": -0.537, "slab_gap_eV": 3.58, "highest_filled_state_shares": {"O": 0.94, "Si": 0.0, "Hf": 0.06, "Al": 0.0, "Bi": 0.0}, "lowest_empty_state_shares": {"O": 0.46, "Si": 0.03, "Hf": 0.04, "Al": 0.02, "Bi": 0.46}, "threshold_shift_V": -1.466, "largest_force_left_eV_per_angstrom": 0.07, "dopants": {"Al": {"effective_coordination_number": 4.13, "oxygen_bond_angstrom": 1.799, "share_of_its_oxygens_on_Si": 0.36, "share_of_its_oxygens_on_Hf": 0.71}, "Bi": {"effective_coordination_number": 3.98, "oxygen_bond_angstrom": 2.238, "share_of_its_oxygens_on_Si": 0.31, "share_of_its_oxygens_on_Hf": 0.62}}, "Si_O_Si_bridges": 42, "oxygens_on_one_Si": 12, "O_O_bonds": 0}, "structure_from_the_learned_potentials": {"cell_angstrom": [10.5, 10.5, 30.0], "elements": "O O Si O Si Si Si O O O O Si O O O O O O O Si O Si O Si O Si Si O O Si O Si O O O O O Si O O Si O Si Si O O Si O O O O Si Si O O O Si O Si O O O O O O O O Si O Si Si O Hf O O Hf O Hf O O Hf O Hf O O O O O Hf Hf O O Hf O O O O Hf O O Hf O O O O O O O Hf Hf O O O O Hf O Hf O Hf Hf O O Hf Hf Hf O O Hf O O Hf O Hf O O O O Hf O Hf O O O O Al O O Al Al O Bi O O Bi O O O O Bi Al O O Bi O", "tags": "01110001101101101001010101101101101111000100010111111011000110001001110122111111122221211221121121211211112212212122222112221121222221112211212111111111111111111111", "positions_angstrom": [[1.367, 3.552, 9.36], [0.207, 5.151, 11.181], [6.893, 4.844, 9.905], [4.223, 4.92, 12.7], [2.68, 0.043, 7.565], [1.785, 3.06, 7.864], [7.221, 2.867, 6.249], [6.613, 8.533, 15.348], [8.766, 8.918, 11.188], [1.906, 1.447, 7.797], [6.309, 9.488, 11.689], [4.861, 8.928, 12.209], [5.672, 4.278, 8.952], [8.742, 10.12, 17.154], [5.111, 7.463, 12.865], [3.459, 10.0, 8.911], [2.561, 3.879, 14.522], [0.466, 3.497, 6.939], [2.461, 7.602, 8.891], [1.424, 5.054, 14.89], [6.526, 1.433, 5.848], [9.763, 8.762, 17.349], [8.234, 2.994, 7.601], [7.594, 10.002, 10.841], [9.153, 5.465, 6.871], [5.549, 5.852, 12.639], [7.772, 1.832, 14.162], [6.089, 9.77, 7.082], [8.01, 1.01, 11.168], [4.687, 1.083, 13.889], [8.081, 5.749, 9.19], [10.42, 9.037, 11.162], [10.094, 2.648, 11.148], [5.876, 3.805, 6.462], [1.056, 0.212, 14.523], [0.462, 7.639, 11.728], [6.216, 5.707, 11.134], [0.836, 3.686, 10.889], [10.291, 7.312, 8.184], [7.688, 7.738, 7.66], [4.943, 3.433, 7.773], [8.986, 0.783, 14.097], [8.811, 6.591, 7.992], [9.366, 3.856, 6.719], [3.839, 0.305, 6.418], [3.797, 8.619, 11.043], [5.399, 0.698, 6.814], [2.085, 3.443, 11.902], [9.231, 6.188, 13.225], [6.626, 5.669, 13.818], [3.247, 9.1, 15.733], [0.147, 6.21, 12.423], [8.498, 2.549, 11.415], [5.242, 8.067, 8.872], [7.647, 3.554, 10.513], [10.474, 4.364, 15.246], [3.756, 8.474, 9.443], [8.5, 3.417, 5.33], [6.584, 8.789, 8.249], [4.169, 2.321, 12.982], [1.32, 5.844, 13.461], [1.533, 9.385, 7.269], [3.312, 3.668, 7.562], [7.314, 9.8, 9.298], [6.311, 1.141, 14.031], [0.505, 9.265, 9.662], [5.182, 1.82, 8.004], [10.239, 10.253, 13.787], [8.088, 2.898, 12.968], [3.239, 3.662, 13.026], [1.046, 8.33, 8.448], [0.164, 10.255, 12.186], [8.526, 9.493, 23.136], [5.028, 0.428, 24.663], [5.167, 3.806, 20.987], [4.928, 10.226, 19.087], [1.498, 9.083, 21.028], [1.486, 4.972, 19.299], [8.483, 9.3, 21.033], [5.01, 9.174, 20.922], [0.064, 2.318, 20.619], [10.274, 5.361, 22.854], [1.522, 4.242, 23.14], [3.276, 0.105, 22.852], [3.274, 5.352, 22.845], [10.391, 6.288, 18.928], [10.276, 0.11, 22.844], [7.184, 1.784, 18.628], [2.497, 7.661, 17.061], [6.776, 6.828, 24.236], [1.524, 0.427, 24.664], [3.853, 1.167, 15.27], [3.376, 2.661, 17.248], [1.521, 2.869, 24.614], [4.567, 7.215, 16.846], [7.942, 4.318, 17.53], [5.021, 2.87, 24.618], [8.665, 5.301, 19.28], [3.274, 2.826, 22.658], [3.376, 8.984, 18.781], [6.798, 2.561, 20.633], [8.523, 5.681, 24.67], [2.803, 6.476, 18.681], [1.497, 3.936, 21.022], [1.56, 6.55, 20.792], [10.246, 1.135, 18.927], [10.274, 8.084, 22.657], [6.775, 8.082, 22.653], [6.831, 7.804, 20.522], [10.276, 6.831, 24.242], [5.025, 5.679, 24.659], [4.938, 6.768, 20.338], [10.276, 2.834, 22.656], [8.202, 4.101, 20.839], [3.276, 6.826, 24.233], [3.275, 8.078, 22.649], [10.277, 1.577, 24.238], [6.777, 0.109, 22.846], [6.776, 1.575, 24.242], [3.518, 2.434, 20.544], [8.58, 1.466, 20.879], [8.526, 0.427, 24.664], [1.525, 9.492, 23.135], [3.276, 1.575, 24.242], [10.415, 7.766, 20.594], [5.238, 1.229, 20.607], [8.525, 8.122, 24.61], [3.143, 7.867, 20.512], [5.024, 8.12, 24.607], [8.527, 2.869, 24.612], [5.025, 4.237, 23.139], [6.776, 5.357, 22.848], [8.526, 4.244, 23.142], [1.797, 1.442, 20.687], [9.893, 8.922, 18.981], [8.608, 6.752, 20.802], [1.527, 8.121, 24.608], [5.026, 9.491, 23.136], [3.805, 1.343, 18.631], [8.592, 0.078, 19.396], [1.527, 5.68, 24.666], [8.609, 7.696, 16.904], [6.77, 2.83, 22.661], [3.33, 3.814, 19.054], [6.936, 2.86, 17.218], [1.944, 6.124, 15.96], [0.754, 8.684, 16.794], [4.955, 8.702, 15.986], [2.386, 0.145, 15.588], [4.367, 10.088, 13.233], [5.009, 5.679, 18.47], [6.934, 9.223, 18.975], [1.629, 3.777, 17.365], [0.044, 2.353, 17.142], [5.269, 3.275, 16.945], [5.612, 9.902, 17.111], [7.012, 6.454, 18.924], [10.246, 3.726, 19.132], [7.838, 7.908, 13.559], [7.271, 9.039, 17.012], [1.858, 1.243, 16.843], [7.766, 2.707, 15.551], [8.421, 5.005, 15.345], [9.637, 8.818, 14.218]]}, "structure_after_r2SCAN": {"cell_angstrom": [10.5, 10.5, 30.0], "elements": "O O Si O Si Si Si O O O O Si O O O O O O O Si O Si O Si O Si Si O O Si O Si O O O O O Si O O Si O Si Si O O Si O O O O Si Si O O O Si O Si O O O O O O O O Si O Si Si O Hf O O Hf O Hf O O Hf O Hf O O O O O Hf Hf O O Hf O O O O Hf O O Hf O O O O O O O Hf Hf O O O O Hf O Hf O Hf Hf O O Hf Hf Hf O O Hf O O Hf O Hf O O O O Hf O Hf O O O O Al O O Al Al O Bi O O Bi O O O O Bi Al O O Bi O", "tags": "01110001101101101001010101101101101111000100010111111011000110001001110122111111122221211221121121211211112212212122222112221121222221112211212111111111111111111111", "positions_angstrom": [[1.367, 3.552, 9.36], [0.422, 4.959, 11.364], [6.923, 4.81, 9.909], [4.345, 4.742, 12.62], [2.68, 0.043, 7.565], [1.785, 3.06, 7.864], [7.221, 2.867, 6.249], [7.166, 8.015, 15.371], [8.874, 8.967, 11.195], [1.906, 1.447, 7.797], [6.375, 9.356, 11.649], [4.938, 8.804, 12.184], [5.672, 4.278, 8.952], [9.35, 9.424, 17.125], [5.131, 7.349, 12.861], [3.459, 10.0, 8.911], [2.642, 3.614, 14.319], [0.466, 3.497, 6.939], [2.461, 7.602, 8.891], [1.786, 4.904, 14.884], [6.526, 1.433, 5.848], [10.371, 8.091, 17.291], [8.234, 2.994, 7.601], [7.642, 9.963, 10.841], [9.153, 5.465, 6.871], [5.62, 5.757, 12.608], [8.078, 1.542, 14.156], [6.089, 9.77, 7.082], [7.996, 0.991, 11.126], [4.955, 0.906, 13.859], [8.081, 5.749, 9.19], [10.519, 8.934, 11.176], [10.162, 2.521, 11.106], [5.876, 3.805, 6.462], [1.325, -0.174, 14.676], [0.436, 7.448, 11.643], [6.238, 5.717, 11.076], [0.95, 3.512, 10.918], [10.291, 7.312, 8.184], [7.688, 7.738, 7.66], [4.943, 3.433, 7.773], [9.257, 0.465, 13.97], [8.811, 6.591, 7.992], [9.366, 3.856, 6.719], [3.839, 0.305, 6.418], [3.824, 8.572, 11.04], [5.399, 0.698, 6.814], [2.295, 3.146, 11.76], [9.443, 5.932, 13.355], [6.761, 5.592, 13.708], [3.815, 8.716, 15.754], [0.334, 6.083, 12.523], [8.566, 2.487, 11.432], [5.242, 8.067, 8.872], [7.708, 3.561, 10.586], [10.862, 4.372, 15.506], [3.756, 8.474, 9.443], [8.5, 3.417, 5.33], [6.584, 8.789, 8.249], [4.419, 2.145, 12.969], [1.538, 5.861, 13.573], [1.533, 9.385, 7.269], [3.312, 3.668, 7.562], [7.314, 9.8, 9.298], [6.575, 0.898, 13.97], [0.505, 9.265, 9.662], [5.182, 1.82, 8.004], [10.521, 9.923, 13.837], [8.302, 2.703, 13.027], [3.421, 3.433, 12.904], [1.046, 8.33, 8.448], [0.504, 10.014, 12.252], [9.216, 8.708, 23.146], [5.718, -0.357, 24.673], [5.855, 3.074, 20.987], [5.572, 9.584, 19.138], [2.147, 8.342, 21.022], [2.154, 4.299, 19.308], [9.161, 8.54, 21.005], [5.717, 8.438, 20.927], [0.721, 1.589, 20.622], [10.964, 4.576, 22.864], [2.212, 3.457, 23.15], [3.966, -0.68, 22.861], [3.964, 4.567, 22.855], [11.017, 5.595, 18.954], [10.966, -0.675, 22.853], [7.824, 1.14, 18.631], [3.148, 7.19, 17.12], [7.466, 6.043, 24.246], [2.214, -0.358, 24.674], [4.166, 0.914, 15.281], [3.972, 2.009, 17.285], [2.212, 2.084, 24.624], [5.184, 6.777, 16.848], [8.579, 3.714, 17.607], [5.711, 2.085, 24.628], [9.327, 4.582, 19.38], [3.964, 2.041, 22.668], [4.006, 8.366, 18.84], [7.451, 1.819, 20.653], [9.213, 4.896, 24.68], [3.414, 5.871, 18.654], [2.179, 3.193, 21.015], [2.223, 5.821, 20.804], [10.84, 0.474, 18.886], [10.965, 7.298, 22.667], [7.465, 7.297, 22.663], [7.49, 7.099, 20.526], [10.966, 6.046, 24.252], [5.715, 4.894, 24.669], [5.57, 6.039, 20.317], [10.966, 2.049, 22.666], [8.921, 3.317, 20.883], [3.966, 6.04, 24.242], [3.965, 7.293, 22.659], [10.967, 0.792, 24.248], [7.467, -0.676, 22.856], [7.466, 0.79, 24.251], [4.144, 1.762, 20.554], [9.232, 0.694, 20.895], [9.216, -0.358, 24.674], [2.215, 8.707, 23.145], [3.966, 0.79, 24.252], [11.056, 7.052, 20.588], [5.88, 0.511, 20.652], [9.215, 7.337, 24.619], [3.793, 7.153, 20.53], [5.714, 7.335, 24.617], [9.217, 2.084, 24.621], [5.715, 3.452, 23.149], [7.466, 4.572, 22.858], [9.216, 3.459, 23.151], [2.443, 0.71, 20.677], [10.51, 8.192, 18.925], [9.265, 6.009, 20.862], [2.218, 7.336, 24.618], [5.717, 8.706, 23.145], [4.449, 0.705, 18.676], [9.244, -0.629, 19.387], [2.217, 4.895, 24.675], [9.211, 6.992, 16.828], [7.46, 2.045, 22.67], [3.978, 3.199, 19.088], [7.538, 2.268, 17.25], [2.667, 5.713, 15.928], [1.343, 8.078, 16.708], [5.508, 8.273, 15.99], [2.795, -0.327, 15.58], [4.482, 9.963, 13.218], [5.615, 5.064, 18.416], [7.561, 8.528, 18.93], [2.28, 3.196, 17.325], [0.633, 1.795, 17.158], [5.856, 2.676, 17.043], [6.227, 9.422, 17.127], [7.677, 5.76, 18.957], [10.93, 3.033, 19.133], [8.045, 7.57, 13.426], [7.829, 8.477, 17.016], [2.398, 0.598, 17.004], [8.217, 2.191, 15.613], [8.875, 4.942, 15.691], [9.895, 8.481, 14.177]]}, "run_times": ["melt and quench of 2 cells with the learned potential PET-MAD, 64 runs (164 atoms): 3,528 to 5,524 s each on 4 vCPUs (AMD EPYC).", "r²SCAN relaxation, 128 runs (164 atoms): 132 to 892 s each on 16 vCPUs (AMD EPYC, Intel Xeon).", "HSE06 single point, 4 runs (164 atoms): 434 to 742 s each on 16 vCPUs (AMD EPYC, Intel Xeon)."]}